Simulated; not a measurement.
{"formula": "C18H8N2", "space_group": "P2_1/c", "property": "orbital make-up of the electronic states", "method": {"name": "r²SCAN+rVV10, with Löwdin's projections of the states", "program": "our DFT code", "known_error": "In our tests on 61 crystals, our DFT code and VASP agreed within 0.05 eV on a centre and 1 point on a share nine times in ten, but another choice of orbitals often changes a share by 10 to 60% of itself, and typically moves a centre by 0.1 eV, or by 0.3 for an early metal's d and 0.7 for a metal's p."}, "notes": ["Our DFT code projects the states on free atoms' orbitals, made orthogonal by Löwdin's method, and our own script averages over energy, so counts and shares are approximate.", "A shell's centre is the mean energy of the middle 80% of its filled states, over all its element's atoms, and its marks are the means around their 10% and 90% points. Its count includes its share of the bonds, so a formally empty shell has one too.", "What a shell has below the lowest energy that is counted, as in the 2s bands of N, O and F, is left out, so its count can be short.", "Energies are from the valence-band top, and states are counted down to −12 eV. A shell may have gaps between its marks, so its centre is a mean and needn't be a level. Weight in a distant band can pull a mark far out, and the centre too.", "The shares of the highest filled and the lowest empty state are means over any states that are degenerate with them. Those within 0.3 eV can differ, since a flatter band nearby can outweigh that state.", "The rest of the states lies in shells that aren't named, such as most elements' outer s, or in no orbital, as between the atoms.", "The remaining notes are on the crystal's structure and ground state.", "In a crystal of molecules, the gap in r²SCAN+rVV10 was typically 35 to 45% narrower than by G₀W₀ in our tests."], "structure": {"cell": {"a": 3.708, "b": 17.658, "c": 9.701, "beta": 101.58}, "sites": [["C", "4e", 0.0044, 0.0985, 0.1278], ["C", "4e", 0.0685, 0.7496, 0.3308], ["C", "4e", 0.0905, 0.0165, 0.5582], ["C", "4e", 0.1742, 0.1352, 0.2497], ["C", "4e", 0.2148, 0.6412, 0.4792], ["C", "4e", 0.2504, 0.7192, 0.4574], ["C", "4e", 0.2596, 0.0463, 0.6669], ["C", "4e", 0.3989, 0.607, 0.6046], ["C", "4e", 0.4382, 0.0778, 0.7861], ["H", "4e", 0.0402, 0.0382, 0.1155], ["H", "4e", 0.0931, 0.6904, 0.8101], ["H", "4e", 0.3472, 0.1036, 0.3339], ["H", "4e", 0.4223, 0.7534, 0.5376], ["N", "4e", 0.1406, 0.2093, 0.2717]], "relaxed_in": "r²SCAN+rVV10", "starting_structure": "a measured one from the Crystallography Open Database"}, "values": {"filled_shells": {"C 2p": {"electrons_per_atom": 2.7, "centre_eV": -4.68, "lower_mark_eV": -9.9, "upper_mark_eV": -0.8}, "H 1s": {"electrons_per_atom": 0.7, "centre_eV": -5.79, "lower_mark_eV": -9.9, "upper_mark_eV": -2.9}, "N 2p": {"electrons_per_atom": 3.6, "centre_eV": -3.29, "lower_mark_eV": -9.2, "upper_mark_eV": -0.5}}, "shares_within_0.3_eV_of_the_valence_band_top_percent": {"C 2p": 87, "N 2p": 11, "the rest": 2}, "shares_within_0.3_eV_of_the_conduction_band_bottom_percent": {"C 2p": 88, "N 2p": 11, "the rest": 2}, "shares_of_the_highest_filled_state_percent": {"C 2p": 91, "N 2p": 8, "the rest": 1}, "shares_of_the_lowest_empty_state_percent": {"C 2p": 87, "N 2p": 11, "the rest": 2}}, "ground_state": {"method": "r²SCAN+rVV10", "program": "our DFT code", "energy_above_hull_meV_per_atom": 477, "magnetic_order": "none"}, "run_times": {"this_property": ["Our DFT code, r²SCAN+rVV10 single point with density of states (56 atoms, 63 k-points, 360-point k-mesh for the density of states): 1.8 min on 16 vCPUs (AMD EPYC)."]}}